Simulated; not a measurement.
{"formula": "LaAg5", "space_group": "P6/mmm", "property": "orbital make-up of the electronic states", "method": {"name": "r²SCAN, with Löwdin's projections of the states", "program": "our DFT code", "known_error": "In our tests on 61 crystals, our DFT code and VASP agreed within 0.05 eV on a centre and 1 point on a share nine times in ten, but another choice of orbitals often changes a share by 10 to 60% of itself, and typically moves a centre by 0.1 eV, or by 0.3 for an early metal's d and 0.7 for a metal's p."}, "notes": ["Our DFT code projects the states on free atoms' orbitals, made orthogonal by Löwdin's method, and our own script averages over energy, so counts and shares are approximate.", "A shell's centre is the mean energy of the middle 80% of its filled states, over all its element's atoms, and its marks are the means around their 10% and 90% points. Its count includes its share of the bonds, so a formally empty shell has one too.", "Energies are from the Fermi level, and states are counted down to −12 eV, or −17 for La 5d. A shell may have gaps between its marks, so its centre is a mean and needn't be a level. Weight in a distant band can pull a mark far out, and the centre too.", "Densities of states are of both spins, and are converged to about 5%, except beside narrow peaks and in dips. Those at the Fermi level are averaged over about 0.1 eV, so beside a steep edge they take in its tail.", "The d shell of La is wide enough to take in part of the neighbours' states, so its weight in the filled states and at the Fermi level can be too high.", "The f shell of La is empty in the free atom, so its count is mixed in from other states, and its weight in the filled states and at the Fermi level depends much on the projection."], "caution": "Some of these results are doubtful; see the notes after them.", "structure": {"cell": {"a": 4.712, "c": 6.73}, "sites": [["La", "1a", 0, 0, 0], ["Ag", "1b", 0, 0, 0.5], ["Ag", "4h", "1/3", "2/3", 0.2921]], "relaxed_in": "r²SCAN", "starting_structure": "a calculated one from the Alexandria database"}, "values": {"filled_shells": {"La 5d": {"electrons_per_atom": 2.2, "centre_eV": -1.93, "lower_mark_eV": -5.3, "upper_mark_eV": -0.2}, "La 4f": {"electrons_per_atom": 0.1, "centre_eV": -2.35, "lower_mark_eV": -5.5, "upper_mark_eV": -0.1}, "Ag 4d": {"electrons_per_atom": 9.8, "centre_eV": -4.72, "lower_mark_eV": -5.9, "upper_mark_eV": -3.6}}, "states_at_the_fermi_level_per_eV_per_atom": 0.45, "mean_states_per_eV_per_atom_in_ranges_from_the_fermi_level": {"−1.5 to 0 eV": 0.41, "−0.3 to 0 eV": 0.5, "0 to 0.3 eV": 0.39, "0 to 1.5 eV": 0.56}, "shares_at_the_fermi_level_percent": {"La 5d": 46, "Ag 4d": 9, "La 4f": 4, "the rest": 41}, "states_at_the_fermi_level_per_eV_per_atom_of_its_element": {"La 5d": 1.24, "La 4f": 0.097, "Ag 4d": 0.05}}, "ground_state": {"method": "r²SCAN", "program": "our DFT code", "energy_above_hull_meV_per_atom": 83, "magnetic_order": "none"}, "notes_on_the_results": {"notes": ["Within 1.5 eV of the Fermi level the density of states, per eV and atom and averaged over about 0.1 eV, is highest (1.10) at the upper end of that range. Within 1.5 eV of the Fermi level it is lowest (0.24) at −1.35 eV.", "The rest of the states lies in shells that aren't named, such as most elements' outer s, or in no orbital, as between the atoms. At the Fermi level it is so large that the named shells are a poor description. Most metals' empty p shells aren't projected on, so their neighbours' counts and shares take in part of that weight.", "The remaining notes are on the crystal's structure and ground state.", "Another structure of this formula, one from Alexandria in space group F-43m, lies 75 meV per atom below the crystal."]}, "run_times": {"this_property": ["Our DFT code, r²SCAN single point with density of states (6 atoms, 486 k-points, 2,560-point k-mesh for the density of states): 47 s on 4 vCPUs (Intel Xeon)."]}}